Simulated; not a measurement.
{"formula": "Pu3NH5", "space_group": "C2/c", "property": "band gap", "method": {"name": "HSE06, without phonons or spin–orbit coupling", "program": "dft", "known_error": "In our tests HSE06 left no gap in two magnets that are measured to have one of about 1 eV or more."}, "notes": ["The calculation keeps the crystal's symmetry, so it could miss a gap that needs orbitals or charges to order, or atoms to pair.", "The remaining notes are on the crystal's structure and ground state.", "A partly filled 5f shell has several states in r²SCAN, and a calculation can end in one that is up to 0.1 eV per atom above the lowest, with another gap and another ranking of the magnetic orders.", "r²SCAN puts the filled 5f levels of plutonium too high and the empty ones too low, so the real gap may be much wider than r²SCAN's.", "r²SCAN can choose the wrong magnetic order, or give one to a crystal that really has none."], "caution": "Some of these results are doubtful; see the notes after them.", "values": {"band_gap_eV": 0.0}, "structure": {"cell": {"a": 12.173, "b": 5.362, "c": 7.57, "beta": 108.2}, "sites": [["N", "4e", 0, 0.2611, 0.25], ["H", "4e", 0, 0.7489, 0.25], ["H", "8f", 0.1683, 0.2443, 0.0781], ["H", "8f", 0.1705, 0.246, 0.5915], ["Pu", "4a", 0, 0, 0], ["Pu", "8f", 0.1595, 0.4904, 0.3295]], "relaxed_in": "r²SCAN", "starting_structure": "a calculated one from the Alexandria database"}, "ground_state": {"method": "r²SCAN", "program": "dft", "energy_above_hull_meV_per_atom": 44, "band_gap_eV": 0.15, "band_gap_with_spin_orbit_eV": 0.0, "magnetic_order": "antiferromagnetic"}, "notes_on_the_results": {"notes": ["HSE06 closes the semilocal gap, though in our runs on magnetic salts it nearly always widened so narrow a gap, so its electrons may have settled in another state.", "The remaining notes are on the crystal's structure and ground state.", "The ground state's moments on plutonium are the spins alone, without the orbital moments that spin–orbit coupling brings. The real moments on plutonium, and their order, may be quite different, or they may vanish.", "Against the structure on which the magnetic orders were first compared, the lowest one's relaxation strains the crystal by up to 1.2% and shifts atoms by up to 0.10 Å."]}, "run_times": {"this_property": ["HSE06 single point with band energies, 2 runs (36 atoms, 18 k-points, bands at 6 k-points, spin-polarised): 58 to 83 min each on 16 vCPUs (AMD EPYC).", "PBEsol+U single point, with its SCF unconverged (36 atoms, 9 k-points, spin-polarised): 72 s on 4 vCPUs (Intel Xeon).", "PBEsol+U single point, 3 runs (36 atoms, 9 k-points, spin-polarised): 24 s to 7.1 min each on 4 vCPUs (Intel Xeon), summing to 8.4 min.", "PBEsol+U search for the lowest filling of the orbitals (36 atoms, 9 k-points, spin-polarised, light settings): 3.7 min on 4 vCPUs (AMD EPYC).", "Together these used 39 vCPU-hours."]}}